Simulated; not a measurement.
{"formula": "NpIrAl4Si2", "space_group": "P4/mmm", "property": "magnetic ground state among collinear orders", "method": {"name": "r²SCAN", "program": "dft", "known_error": "On compounds of Ce, Yb and the actinides in our tests, it told rightly whether a magnet has a net moment or is an antiferromagnet in 29 of 41, and gave moments to 30 of 43 that have no magnetic order."}, "notes": ["The moments are spins alone, and a site's is that within a sphere whose radius is about 0.4 of its atom's shortest bond.", "The values with spin–orbit coupling rest on a further run, with no atom moved and the spins started along c. All the others leave it out. A small change in an actinide's spin doesn't show that the coupling matters little.", "A partly filled 5f shell has several states in r²SCAN, and a calculation can end in one that is up to 0.1 eV per atom above the lowest, with another gap and another ranking of the magnetic orders. In our tests, r²SCAN's volumes for metals with moments on uranium, plutonium or americium ran from 6% too small to 15% too large.", "The moments on neptunium are the spins alone, without the orbital moment, which opposes the spin and is usually as large or larger. The real moments on neptunium, and their order, may be quite different, and in many such metals they vanish.", "DFT can miss strong correlation in the 5f bands of neptunium, so the real states at the Fermi level may be quite different.", "r²SCAN can give a metal moments that are too large, or that the real one lacks, and can choose the wrong order."], "caution": "Some of these results are doubtful; see the notes after them.", "values": {"magnetic_order": "antiferromagnetic", "kind_of_order_is_decided_in_this_method": false, "net_moment_μB_per_formula_unit": 0.0, "site_moments_μB": {"Np": [3.8, -3.8]}, "with_spin_orbit": {"sizes_of_spin_moments_μB": {"Np": 3.6}}, "without_it_on_the_same_k_points": {"sizes_of_spin_moments_μB": {"Np": 3.8}}, "list_of_orders_from_another_structure_or_filling": [{"order": "the ground state's order (spins opposed in half of the Np–Np pairs at 4.19 Å and none at 8.01 Å)", "energy_meV_per_magnetic_atom": -151}, {"order": "spins opposed in half of the Np–Np pairs at 4.19 Å and all at 8.01 Å", "energy_meV_per_magnetic_atom": -141}, {"order": "spins opposed in all of the Np–Np pairs at 4.19 Å and none at 8.01 Å", "energy_meV_per_magnetic_atom": -75}, {"order": "spins opposed in all of the Np–Np pairs at 4.19 Å and all at 8.01 Å", "energy_meV_per_magnetic_atom": -62}, {"order": "parallel spins", "energy_meV_per_magnetic_atom": 0}]}, "structure": {"cell": {"a": 4.194, "c": 8.001}, "sites": [["Np", "1a", 0, 0, 0], ["Ir", "1b", 0, 0, 0.5], ["Al", "4i", 0, 0.5, 0.3309], ["Si", "2h", 0.5, 0.5, 0.1415]], "relaxed_in": "r²SCAN", "starting_structure": "a calculated one, made by putting other elements into a structure from the Materials Project or the Crystallography Open Database and relaxing it with the learned potential PET-OMat"}, "ground_state": {"method": "r²SCAN", "program": "dft", "energy_above_hull_meV_per_atom": 0}, "notes_on_the_results": {"notes": ["By their coarse meshes of k-points, the list's energies can be several meV off.", "The magnetic order is undecided, since the lowest states are too close to rank with confidence. One of them has a net moment of 4.0 μB per formula unit, and the values are for another. Spins are opposed in half of the Np–Np pairs at 4.19 Å and in all at 5.93 Å. The spins form alternating (100) layers, 4.2 Å apart.", "This is the lowest state found from six collinear starts. The list's distances and energies, per Np, are from rougher runs with fewer k-points, on the structure to which parallel spins first relaxed. With the two compared states relaxed and with the full k-points, this state lies 3.8 meV per Np below parallel spins. The list leaves out further states, from −27 up.", "Parallel spins gain 137 meV per Np by a distortion that changes the crystal's symmetry, to which an opposed order led, and the comparison allows for that. Much of that gain may come from another filling of the f orbitals, and not from the atoms' moves.", "In its magnetic order, a distortion strains the crystal by up to 0.6%, which is averaged out in the structure that is given.", "The list is from before parallel spins gained 137 meV per Np, so its differences hold much of that gain, and aren't couplings of the spins."]}}